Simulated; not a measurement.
{"formula": "Ba2Cu2NpSe5", "space_group": "C2/m", "property": "Mössbauer parameters", "of": {"nucleus": "237Np"}, "method": {"name": "r²SCAN+rVV10", "program": "dft", "known_error": "In our tests its isomer shifts missed 6 measured ones by 6 mm/s on average, of a range of 92."}, "notes": ["The parameters are for atoms at rest. They are calculated with harder PAW data than usual. Velocities are for the γ ray of 59.54 keV. The coupling is eQVzz, for the ground level's tabulated quadrupole moment Q of +3886 mb (Stone, IAEA, INDC(NDS)-0833, 2021).", "The isomer shift is against NpAl₂, from the density at the nucleus by a straight line that is fitted to the measured shifts of 6 sites. So few sites, of which only one is in a metal, make the known error itself unsure. The one of Np(VI) was missed by 16 mm/s when it was left out of the fit. We haven't compared this nucleus's calculated couplings with measured ones.", "Spin–orbit coupling is left out, which can move the gradients at and beside Np. In our tests it moved some heavy elements' by next to nothing, and Bi's in Bi₂Se₃ by over half.", "The gradients are those of the magnetic state, whose order, uneven filling of the orbitals or slight distortion can give a site a gradient or an asymmetry that the structure's symmetry forbids.", "The remaining notes are on the crystal's structure and ground state.", "A partly filled 5f shell has several states in r²SCAN, and a calculation can end in one that is up to 0.1 eV per atom above the lowest, with another gap and another ranking of the magnetic orders.", "The ground state's moments on neptunium are the spins alone, without the orbital moments that spin–orbit coupling brings. The real moments on neptunium, and their order, may be quite different, or they may vanish.", "r²SCAN puts the filled 5f levels of neptunium too high and the empty ones too low, so the real gap may be much wider than r²SCAN's.", "r²SCAN+rVV10 can choose the wrong magnetic order, or give one to a crystal that really has none."], "caution": "The crystal's structure or ground state is in some doubt; see the notes after the results.", "values": {"sites": {"Np": {"isomer_shift_mm_per_s": 6, "quadrupole_coupling_mm_per_s": null}}}, "structure": {"cell": {"a": 14.038, "b": 4.219, "c": 9.661, "beta": 115.96}, "sites": [["Ba", "4i", 0.1755, 0, 0.6999], ["Cu", "4i", 0.4475, 0, 0.7082], ["Np", "2a", 0, 0, 0], ["Se", "2d", 0, 0.5, 0.5], ["Se", "4i", 0.1473, 0, 0.311], ["Se", "4i", 0.3839, 0, 0.0621]], "relaxed_in": "r²SCAN+rVV10", "starting_structure": "a calculated one, made by putting other elements into a structure from the Materials Project or the Crystallography Open Database and relaxing it with the learned potential PET-OMat"}, "ground_state": {"method": "r²SCAN+rVV10", "program": "dft", "energy_above_hull_meV_per_atom": 0, "magnetic_order": "antiferromagnetic"}, "notes_on_the_results": {"notes": ["At Np the calculation gives a quadrupole coupling eQVzz of +19.25 mm/s, from Vzz = +9.84 at 84° to its shortest bond (to Se) and η = 0.90, with Vzz in 10²¹ V/m².", "No quadrupole coupling is given as a value, since the f shell may be partly filled, and this calculation can't be relied on for which of its orbitals are filled.", "No hyperfine field is given, since at Np it usually comes mostly from the 5f electrons' orbital moment, which needs spin–orbit coupling.", "The remaining notes are on the crystal's structure and ground state.", "The ground state's band edges weren't searched for again with spin–orbit coupling, so its gap with that may be too wide."]}, "run_times": {"this_property": ["r²SCAN+rVV10 single point with electric field gradients (20 atoms, 72 k-points, spin-polarised, 800 eV cutoff): 16 min on 16 vCPUs (Intel Xeon)."]}}